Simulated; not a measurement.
{"formula": "CsSr2PuCl8", "space_group": "Pmmm", "property": "band gap", "method": {"name": "HSE06, without phonons or spin–orbit coupling", "program": "dft", "known_error": "We have no test on such magnets, and in our tests on four magnetic dioxides of actinides HSE06 missed the measured gap by 0.3 eV on average."}, "notes": ["The least direct gap is taken within one spin.", "Spin–orbit coupling, which is left out, splits a partly filled f shell, and may change this gap markedly.", "Coordinates of k are in the reciprocal axes of the conventional cell.", "The remaining notes are on the crystal's structure and ground state.", "A partly filled 5f shell has several states in r²SCAN, and a calculation can end in one that is up to 0.1 eV per atom above the lowest, with another gap and another ranking of the magnetic orders.", "r²SCAN puts the filled 5f levels of plutonium too high and the empty ones too low, so the real gap may be much wider than r²SCAN's, as it was by 1.5 to 2 eV in our tests of three dioxides.", "r²SCAN+rVV10 can choose the wrong magnetic order, or give one to a crystal that really has none."], "caution": "The crystal's structure or ground state is in some doubt; see the notes after the results.", "values": {"band_gap_eV": 3.5, "gap_type": "indirect, but nearly direct", "valence_top_at": "zone-boundary point k = (0, 0.5, 0)", "conduction_bottom_at": "zone-boundary point k = (0.5, 0, 0)", "least_direct_gap_eV": 3.52, "least_direct_gap_at": "zone-boundary point k = (0, 0.5, 0)", "band_gap_with_spin_orbit_eV": null}, "structure": {"cell": {"a": 5.117, "b": 7.156, "c": 9.707}, "sites": [["Cs", "1a", 0, 0, 0], ["Sr", "2t", 0.5, 0.5, 0.2479], ["Pu", "1c", 0, 0, 0.5], ["Cl", "2o", 0.5, 0.2751, 0], ["Cl", "2p", 0.5, 0.2232, 0.5], ["Cl", "4u", 0, 0.262, 0.2872]], "relaxed_in": "r²SCAN+rVV10", "starting_structure": "a calculated one from the Alexandria database"}, "ground_state": {"method": "r²SCAN+rVV10", "program": "dft", "energy_above_hull_meV_per_atom": 70, "band_gap_eV": 0.94, "band_gap_with_spin_orbit_eV": 0.84, "magnetic_order": "ferromagnetic", "kind_of_order_is_decided_in_this_method": false}, "notes_on_the_results": {"notes": ["Both edges belong to the majority spin.", "HSE06 with spin–orbit coupling isn't set up here for magnets. The change that the coupling makes in r²SCAN+rVV10 would leave a gap of 3.40 eV, but what it does to this partly filled shell there needn't hold in HSE06.", "The remaining notes are on the crystal's structure and ground state.", "The crystal's relaxation moved far from the starting structure.", "The crystal's relaxation began in space group P2/m with 12 atoms in the primitive cell, and ended within 0.03 Å of the higher symmetry of space group Pmmm.", "The ground state's moments on plutonium are the spins alone, without the orbital moments that spin–orbit coupling brings. The real moments on plutonium, and their order, may be quite different, or they may vanish.", "The magnetic order is undecided, since the lowest states are too close to rank with confidence."]}, "run_times": {"this_property": ["HSE06 single point with band energies, 2 runs (12 atoms, 24 k-points, bands at 5 k-points, spin-polarised): 3.4 to 4.5 min each on 16 vCPUs (Intel Xeon).", "PBEsol+U single point, 2 runs (12 atoms, 8 k-points, spin-polarised): 30 to 31 s each on 4 vCPUs (Intel Xeon).", "PBEsol+U search for the lowest filling of the orbitals (12 atoms, 8 k-points, spin-polarised, light settings): 60 s on 4 vCPUs (Intel Xeon).", "Together these used 2.2 vCPU-hours."]}}